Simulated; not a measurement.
{"formula": "Cu2CdSiS4", "space_group": "Pmn2_1", "property": "Seebeck coefficient against doping and temperature", "of": {"carriers": "electrons"}, "method": {"name": "Boltzmann equation at a constant relaxation time, on r²SCAN's bands with spin–orbit coupling", "program": "The DFT code and BoltzTraP2 26.3.1", "known_error": "In our only tests with gaps over 1 eV in r²SCAN, on three oxides and TiCoSb, whose gaps reach 2.2 eV, it fell short of all 14 measured coefficients, typically by a third."}, "notes": ["BoltzTraP2 interpolated the bands from 114 k-points that symmetry leaves distinct, and misses further points near the edges by about 3 meV.", "Each mass is that of one parabolic band with as many electrons and the same conductivity or Seebeck coefficient.", "The values without an axis are for grains of all orientations side by side.", "While one sign of carrier conducts, the coefficient depends on how the relaxation time changes with energy, and not on its length. The second set of values has scattering in proportion to the density of states, which in doped crystals missed measurements by more, nearly always falling short, and sometimes had the wrong sign.", "Doping only moves the Fermi level in the static crystal's bands, which is crude at 10²¹ per cm³. Phonon drag and polarons are left out, and whether the crystal can be so doped or so heated isn't calculated.", "The remaining notes are on the crystal's structure and ground state.", "r²SCAN puts Cu's and Ag's filled d levels too high, so such a compound's gap is typically 0.6 to 1.1 eV too narrow, and can close."], "caution": "Some of these results are doubtful; see the notes after them.", "values": {"net_doping_per_cm3": [1e+18, 1e+19, 1e+20, 1e+21], "seebeck_coefficient_microvolt_per_K": {"300 K": [-308, -133, -37, null], "600 K": [-401, -212, -74, null], "900 K": [-459, -267, -111, null]}, "seebeck_coefficient_with_scattering_by_density_of_states_microvolt_per_K": {"300 K": [-256, -91, -13, null], "600 K": [-344, -158, -29, null], "900 K": [-396, -204, -49, null]}, "seebeck_coefficient_by_axis_microvolt_per_K": {"a": {"300 K": [-310, -135, -40, null], "600 K": [-405, -217, -81, null], "900 K": [-468, -276, -126, null]}, "b": {"300 K": [-306, -131, -34, null], "600 K": [-397, -207, -67, null], "900 K": [-452, -259, -99, null]}, "c": {"300 K": [-307, -132, -35, null], "600 K": [-398, -209, -69, null], "900 K": [-454, -261, -101, null]}}, "conductivity_over_relaxation_time_1e18_per_ohm_m_s": {"300 K": [0.12, 1.1, 8.7, null], "600 K": [0.11, 1.0, 8.4, null], "900 K": [0.097, 0.95, 8.0, null]}, "conductivity_over_relaxation_time_by_axis_1e18_per_ohm_m_s": {"a": {"300 K": [0.13, 1.3, 11, null], "600 K": [0.13, 1.2, 11, null], "900 K": [0.12, 1.2, 10, null]}, "b": {"300 K": [0.092, 0.87, 6.4, null], "600 K": [0.083, 0.8, 6.1, null], "900 K": [0.074, 0.72, 5.6, null]}, "c": {"300 K": [0.12, 1.2, 8.7, null], "600 K": [0.11, 1.1, 8.4, null], "900 K": [0.099, 0.96, 7.7, null]}}, "undoped_seebeck_coefficient_microvolt_per_K": {"900 K": -611}, "undoped_seebeck_coefficient_with_scattering_by_density_of_states_microvolt_per_K": {"900 K": -792}, "undoped_seebeck_coefficient_by_axis_microvolt_per_K": {"a": {"900 K": -525}, "b": {"900 K": -702}, "c": {"900 K": -658}}, "undoped_conductivity_over_relaxation_time_1e18_per_ohm_m_s": {"900 K": 0.00098}, "undoped_conductivity_over_relaxation_time_by_axis_1e18_per_ohm_m_s": {"a": {"900 K": 0.0013}, "b": {"900 K": 0.00071}, "c": {"900 K": 0.00097}}, "undoped_carriers_of_each_sign_per_cm3": {"900 K": 8800000000000000.0}, "fermi_level_above_the_conduction_band_bottom_eV": {"300 K": [-0.02, 0.06, 0.28, null], "600 K": [-0.11, 0.03, 0.27, null], "900 K": [-0.22, -0.03, 0.25, null]}, "conductivity_mass_in_electron_masses": {"300 K": [0.24, 0.25, 0.32, null], "600 K": [0.27, 0.27, 0.33, null], "900 K": [0.29, 0.3, 0.35, null]}, "seebeck_mass_in_electron_masses": {"300 K": [0.23, 0.24, 0.27, null], "600 K": [0.24, 0.25, 0.27, null], "900 K": [0.26, 0.26, 0.29, null]}, "highest_power_factor_over_relaxation_time_1e10_W_per_m_K2_s": {"300 K": 1.9, "600 K": 5.3, "900 K": 13}, "doping_at_that_power_factor_per_cm3": {"300 K": 1e+19, "600 K": 3e+19, "900 K": 4e+20}, "seebeck_coefficient_at_that_power_factor_microvolt_per_K": {"300 K": -135, "600 K": -134, "900 K": -77}, "with_a_coefficient_of_at_least_100_microvolt_per_K": {"highest_power_factor_over_relaxation_time_1e10_W_per_m_K2_s": {"900 K": 9.9}, "doping_at_that_power_factor_per_cm3": {"900 K": 8e+19}, "seebeck_coefficient_at_that_power_factor_microvolt_per_K": {"900 K": -121}}, "gap_of_these_bands_eV": 1.43}, "structure": {"cell": {"a": 7.61, "b": 6.439, "c": 6.241}, "sites": [["Cu", "4b", 0.2485, 0.1752, 0], ["Cd", "2a", 0, 0.3469, 0.4969], ["Si", "2a", 0, 0.6809, 0.9934], ["S", "2a", 0, 0.3589, 0.9041], ["S", "2a", 0, 0.7086, 0.3359], ["S", "4b", 0.2238, 0.8405, 0.8653]], "relaxed_in": "r²SCAN", "starting_structure": "a calculated one from the Materials Project"}, "ground_state": {"method": "r²SCAN", "program": "dft", "energy_above_hull_meV_per_atom": 0, "magnetic_order": "none"}, "notes_on_the_results": {"notes": ["The bands have a gap of 1.43 eV, against a gap of 1.44 eV without spin–orbit coupling.", "Within 0.3 eV of their bottom, the conduction bands have minima at Γ (one valley).", "The undoped values hang on the gap, and the coefficient above all on the assumption that electrons and holes have the same relaxation time. At 900 K they hold only for a perfect crystal, since a real one's defects can outnumber so few carriers. At 900 K the coefficient can be tens of μV/K off, since the sums count no state over 18 kT from the Fermi level. At 300 and 600 K the gap is too wide for the sums to give them.", "A null Seebeck coefficient at one doping is where the Fermi level would lie over 0.5 eV beyond the gap, which wasn't calculated.", "The highest power factor is sought among the dopings of 10¹⁷ to 10²¹ per cm³ that give the coefficient the carriers' own sign, and leave the Fermi level within 0.5 eV of the gap. At 900 K it is still rising at one of those limits. At 900 K its coefficient is under 100 μV/K in size, so the carriers' own conduction of heat would leave a poor thermoelectric."]}, "run_times": {"this_property": ["r²SCAN+SOC single point with band energies, 3 runs (16 atoms, 36 k-points): from 56 s (bands at 30 k-points) to 1.9 min (bands at 72 k-points) on 16 vCPUs (AMD EPYC), summing to 3.9 min.", "BoltzTraP2, band interpolation and Boltzmann transport (16 atoms, 26 bands, 114 irreducible k-points): 10 s on 4 vCPUs (AMD EPYC).", "BoltzTraP2, band interpolation and search for valleys (16 atoms, 26 bands, 114 irreducible k-points): 4 s on 4 vCPUs (AMD EPYC).", "Together these used 63 vCPU-minutes."]}}